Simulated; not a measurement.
{"property": "capture of carriers at a defect's level", "host": "β-Ga₂O₃", "formula": "Ga2O3", "space_group": "C2/m", "defect": "Al on a site of Ga next to a vacancy of Ga", "symbol": "Al_Ga–v_Ga", "level": "(-2/-3)", "lies_on": "site 1 of Ga's 2 kinds (4 O at a mean 1.84 Å in the crystal) and site 1 of Ga's 2 kinds (4 O at a mean 1.84 Å in the crystal)", "method": "Every value is calculated by DFT, and not measured, in our plane-wave PAW DFT code. Each is under its method's name: the screened hybrid HSE06; DD-r²SCAN, which is r²SCAN with a share of 1/ε∞ = 0.265 of unscreened exact exchange; the middle-range hybrid HISS; or plain r²SCAN, whose gap is too narrow. The cell has 170 sites, on r²SCAN's lattice, with one mean-value k-point and smooth cutoffs centred on 510 eV (HSE06 and HISS) and 540 eV (DD-r²SCAN and r²SCAN). Each charge's start came from a search of many sites, shapes and spins in r²SCAN and HSE06, on an earlier build, or from further HSE06 relaxations that bettered it. HSE06 relaxed those starts. To find two states that a downhill path joins, one charge's structure is then given the other charge and relaxed. Each method relaxed both states at those spins, and followed each along the line through the minima, with closed shells kept unpolarised. Lower electronic states were searched for at both minima's structures, and not at the other points. The points take a looser SCF tolerance than the default, which moved a test's energy by under 0.2 meV. Where the carrier leaves its orbital on the defect, the difference of the two curves is extended as a straight line. Levels have Kumagai and Oba's correction (Phys. Rev. B 89, 195205), and count from that method's own band edges. The ions beyond the cell are added, as a second vibration that a point charge displaces, to the relaxation energies, Huang–Rhys factors, light, barriers and cross-sections. Cross-sections follow Alkauskas, Yan and Van de Walle (Phys. Rev. B 90, 075202), on each method's anharmonic curves. All take HSE06's electron–phonon coupling with the bands within 26 meV of the edge, uncorrected for the cell's charge, and a point charge's Sommerfeld factor at HSE06's harmonic mean mass. That analysis is by our own code. There is no spin–orbit coupling, dispersion term, vibrational entropy or narrowing of the gap by vibrations.", "lab_check": {"result": "This kind missed most of the marks that were set before it was compared with measurements. Only its levels passed. The figures are HSE06's, mostly for Si, Ge and GaN, and no gate oxide or silicon nitride was checked.", "levels": "Passed in HSE06 and DD-r²SCAN, and missed in the other two. 55 of 57 were found, and missed by 0.13 eV on average (10% of the gap), and by up to 0.67. DD-r²SCAN's missed by 0.13, HISS's by 0.18 and r²SCAN's by 0.28. Differences within a host missed by 0.14 eV, which is 90% of their mean size, though those over 0.2 eV had the right sign in 93% of pairs. The only three in oxides (Ga₂O₃ and ZnO) were all about 0.4 eV too shallow (34 to 71% of their depth). HSE06's gaps of GaN and AlN are 8% too narrow, and the other hybrids' 5 to 16% too wide. Oxides' gaps may be further off.", "relaxation_energies": "Missed. 20 were too large by 0.17 eV on average (53% of the measured mean), as an offset and not a factor, and the other hybrids' were larger still. In GaN about 0.07 eV of that comes from how the measured ones are defined. Changes within a host were good to 28%, and those over 0.1 eV had the right sign in 96% of pairs. Ten phonon energies were 37% too low, largely as they leave out the ions beyond the cell.", "light": "Missed. All 16 energies were too low, by 0.45 eV on average (17%; DD-r²SCAN's missed by 12% and HISS's by 11%) and by up to 1.3 in ZnO, though changes over 0.2 eV within a host all had the right sign. Ten widths in GaN were within 11% on average, but their order was unreliable.", "cross_sections": "Missed badly. 30 of 44 got a value. The 16 that release under three times their relaxation energy were off by a median factor of 10, and by up to 10⁵. The other 14 were off by a median factor of about 6,000, and by up to 10¹⁰ or more, nearly all too low, as were all 7 at attractive centres.", "barriers": "Missed. The cross-sections' own had a value for only 11, which missed by 0.02 eV on average, or as much as their size. Of the 16 classical barriers on the curves, 8 were under 0.1 eV, and the rest were 0.12 to 2.3 eV. So a high barrier or a small cross-section here doesn't show that the real capture is slow."}, "known_error": "A random sample, of 69 levels of 25 defects, was repeated in HSE06 in a cell about twice as large, at one k-point. In gaps over 2 eV the levels moved by 0.3% of the gap on average, the relaxation energies by 1.5% of their mean and the barriers by 5% of theirs. In narrower gaps those were 1.3%, 7% and 27%, the last mostly in a few cases. Cross-sections typically moved under twofold, but at worst by over 10⁵ (in Ge). By the later, fuller set of those repeats, about one in nine distances between the minima, and one in seven Huang–Rhys factors, moved by 10% or more. Searching 26 crossings in all coordinates changed their barriers by about 20% of their mean, and lowered 5 by over 0.1 eV. In a small cell, VASP's HSE06 repeated 172 sums of the two relaxation energies to 0.3% of their mean in the wider gaps, and to 0.5% in the narrower. In one more it ended in another electronic state, and was 55% higher. A barrier that rests on an extended curve is rough. Searching 61 defects again, with three times the random moves, found a lower state at 7 of their 183 stable charges (4%).", "definitions": "Q is the mass-weighted distance along the straight line from the higher charge's minimum (x = 0) to the lower's (x = 1). A charge's relaxation energy is its energy at the other's structure above its own minimum. Its phonon energy is from the cell's curvature along Q about that minimum, and its Huang–Rhys factor counts the phonons in its relaxation. A barrier on the curves is the least classical energy at which the two states meet, with the carrier at its band's edge. Tunnelling or a crossing off the line can make a real activation energy far lower, and a repulsive centre's field adds to it. Marcus's is (released − λ)²/4λ, for the mean relaxation energy λ, where the two are within twofold. A capture is inverted if it releases more than the final charge's relaxation energy. Light's energies are vertical ones, between the level and that band's edge. They're given where they lie in the gap and both charges keep the carrier on the defect, and don't show that it glows. A width is at half height, for a Gaussian. It takes one vibration along the line for all those in the cell, and so is narrower than they would give wherever soft and stiff ones both take part. A cross-section is for direct capture by many phonons alone, into one final structure, and is the coefficient over √(3kT/m), with the density-of-states mass. It leaves out capture through excited or hydrogen-like states, other vibrations, Auger capture and light, so a real one can be far larger. The carrier is taken to be in its band, though many oxides trap holes by themselves. A host's atom between the sites, with an empty site beside it, has sometimes just swung aside by about 1 Å, with its bonds whole. A small v is a vacancy.", "notes_with_values_in_HSE06_unless_they_name_another_method": ["In this host HSE06 traps a hole with no defect, about 0.24 eV from its band's edge. So a defect binds one only by as much as its level is deeper than that.", "Some of these results are doubtful; see the notes after them."], "band_gap_eV": {"HSE06": 4.21, "DD-r²SCAN": 5.54, "HISS": 5.39, "r²SCAN": 3.02}, "level_above_valence_band_eV": {"HSE06": 2.35, "DD-r²SCAN": 3.2, "HISS": 3.04, "r²SCAN": 1.46}, "distance_between_the_minima_u½Å": {"HSE06": 2.45, "DD-r²SCAN": 2.47, "HISS": 2.54, "r²SCAN": 2.31}, "longest_move_of_an_atom_Å": {"HSE06": 0.18, "DD-r²SCAN": 0.18, "HISS": 0.19, "r²SCAN": 0.17}, "part_of_each_relaxation_energy_from_ions_beyond_the_cell_eV": 0.3, "states": [{"charge": -2, "net_spin_μB": 1, "structure_in_HSE06": "One Ga lies between the sites, with 6 O at 1.92 to 2.05 Å. One Al lies between the sites, with 6 O at 1.82 to 2.10 Å. A 4-fold site of Ga is empty, 1.87 Å from the Ga and 1.98 Å from the Al. A 4-fold site of Ga is empty, 4.53 Å from the Ga and 1.64 Å from the Al. A 4-fold site of Ga is empty, 1.74 Å from the Ga and 4.65 Å from the Al. Those two atoms are 3.14 Å apart.", "relaxation_energy_eV": {"HSE06": 1.23, "DD-r²SCAN": 1.34, "HISS": 1.4, "r²SCAN": 0.8}, "phonon_energy_meV": {"HSE06": 36, "DD-r²SCAN": 37, "HISS": 37, "r²SCAN": 34}, "Huang_Rhys_factor": {"HSE06": 30.0, "DD-r²SCAN": 32.0, "HISS": 33.0, "r²SCAN": 19.0}}, {"charge": -3, "net_spin_μB": 0, "structure_in_HSE06": "One Ga lies between the sites, with 6 O at 1.91 to 2.07 Å. One Al lies between the sites, with 6 O at 1.82 to 2.10 Å. A 4-fold site of Ga is empty, 1.89 Å from the Ga and 1.98 Å from the Al. A 4-fold site of Ga is empty, 4.55 Å from the Ga and 1.65 Å from the Al. A 4-fold site of Ga is empty, 1.72 Å from the Ga and 4.65 Å from the Al. Those two atoms are 3.15 Å apart.", "relaxation_energy_eV": {"HSE06": 1.31, "DD-r²SCAN": 1.38, "HISS": 1.43, "r²SCAN": 1.17}, "phonon_energy_meV": {"HSE06": 40, "DD-r²SCAN": 41, "HISS": 41, "r²SCAN": 39}, "Huang_Rhys_factor": {"HSE06": 29.0, "DD-r²SCAN": 30.0, "HISS": 32.0, "r²SCAN": 26.0}}], "electron_capture": {"reaction": "Al_Ga–v_Ga(-2) + e⁻ → Al_Ga–v_Ga(-3)", "centre": "repulsive", "energy_released_eV": {"HSE06": 1.85, "DD-r²SCAN": 2.34, "HISS": 2.35, "r²SCAN": 1.56}, "barrier_on_the_curves_eV": {"HSE06": 0.06, "r²SCAN": 0.03}, "Marcus's_barrier_eV": {"HSE06": 0.07, "DD-r²SCAN": 0.17, "HISS": 0.15, "r²SCAN": 0.08}, "emitted_light_eV": {"HSE06": 0.54, "DD-r²SCAN": 0.96, "HISS": 0.92, "r²SCAN": 0.39}, "its_width_at_0_K_eV": {"DD-r²SCAN": 0.59, "HISS": 0.6}, "absorbed_light_that_frees_the_carrier_eV": {"HSE06": 3.08, "DD-r²SCAN": 3.68, "HISS": 3.75, "r²SCAN": 2.36}, "direct_multiphonon_cross_section_at_300_K_cm²": {"HSE06": 1.8e-19, "DD-r²SCAN": 1.1e-20, "HISS": 1.7e-20, "r²SCAN": 3.3e-19}, "its_range_among_the_hybrids_in_decades": 1.2, "in_HSE06": {"coupling_eV_per_u½Å": 0.0095, "coupling_taken_at": "Al_Ga–v_Ga(-3)", "Sommerfeld_factor_at_300_K": 0.0013, "coefficient_at_300_K_cm³_per_s": 4.1e-12, "cross_section_cm²": {"150 K": 1.7e-20, "450 K": 5.9e-19}, "its_activation_energy_near_300_K_eV": 0.08}}, "hole_capture": {"reaction": "Al_Ga–v_Ga(-3) + h⁺ → Al_Ga–v_Ga(-2)", "centre": "attractive", "energy_released_eV": {"HSE06": 2.35, "DD-r²SCAN": 3.2, "HISS": 3.04, "r²SCAN": 1.46}, "barrier_rests_on_an_extended_curve_in": "HSE06, DD-r²SCAN, HISS and r²SCAN", "Marcus's_barrier_eV": {"HSE06": 0.23, "DD-r²SCAN": 0.62, "HISS": 0.46, "r²SCAN": 0.06}, "emitted_light_eV": {"HSE06": 1.12, "DD-r²SCAN": 1.86, "HISS": 1.64, "r²SCAN": 0.66}, "its_width_at_0_K_eV": {"HSE06": 0.54, "DD-r²SCAN": 0.59, "HISS": 0.6, "r²SCAN": 0.41}, "absorbed_light_that_frees_the_carrier_eV": {"HSE06": 3.66, "DD-r²SCAN": 4.59, "HISS": 4.47, "r²SCAN": 2.63}, "doubts_on_the_cross_section": "An attractive centre often captures much faster through its hydrogen-like states.", "direct_multiphonon_cross_section_at_300_K_cm²": {"HSE06": 2.7e-16, "DD-r²SCAN": 2.9e-20, "HISS": 1.7e-18, "r²SCAN": 4.4e-15}, "its_range_among_the_hybrids_in_decades": 4.0, "in_HSE06": {"coupling_eV_per_u½Å": 0.013, "coupling_taken_at": "Al_Ga–v_Ga(-2)", "Sommerfeld_factor_at_300_K": 84.0, "coefficient_at_300_K_cm³_per_s": 1.6e-09, "cross_section_cm²": {"150 K": 1.6e-16, "450 K": 6.3e-16}, "its_activation_energy_near_300_K_eV": 0.04}}, "agreement_between_methods": {"the_level_lies": {"in the gap's upper half": "HSE06, DD-r²SCAN and HISS", "in the gap's lower half": "r²SCAN"}, "the_lower_barrier_on_the_curves_is": {"the electron's": "HSE06, DD-r²SCAN, HISS and r²SCAN"}, "the_electron's_capture_is": {"inverted": "HSE06, DD-r²SCAN, HISS and r²SCAN"}, "the_hole's_capture_is": {"inverted": "HSE06, DD-r²SCAN, HISS and r²SCAN"}, "range_of_λ_among_the_hybrids_as_percent_of_its_mean": 11}, "atoms_in_HSE06": {"orbital_that_takes_the_carrier": "By Löwdin's projections at x = 0.5 and one k-point, which can make like atoms differ, it has 83% on O9 (mostly p), and 2% on the half of the atoms that is furthest from the defect.", "bonds_and_near_distances_that_change_most_Å_from_-2_to_-3": ["O15–Ga3 2.025 → 2.198", "Ga3–O9 1.980 → 1.819", "Ga4–O16 2.015 → 2.176", "O9–Ga4 1.979 → 1.821", "O14–Ga5 2.091 → 2.003", "Ga2–O13 2.104 → 2.018", "O9–O6 3.108 → 3.182", "O9–O7 3.098 → 3.164", "O6–O7 2.920 → 2.970"], "shortest_distances_between_a_vacancy's_neighbours_Å": ["O–O 2.67 → 2.67 (3.04 in the perfect crystal)", "O–O 2.77 → 2.76 (2.95 in the perfect crystal)", "O–O 2.78 → 2.78 (2.95 in the perfect crystal)", "O–O 2.81 → 2.80 (2.95 in the perfect crystal)", "O–O 2.81 → 2.81 (2.95 in the perfect crystal)", "O–O 2.90 → 2.90 (3.04 in the perfect crystal)"], "columns": "atom | place at x = 0, in Å from the defect's middle | move to x = 1, in Å | moments at x = 0 and 1, in μB | Bader charges likewise", "about_those_places": "The cell is periodic, and some of these atoms lie nearer to each other, or to the defect's middle, by their images in the next cell than by these places."}, "curves_in_HSE06": {"columns": "x | Q in u½Å | the cell's energy in eV above its own minimum, of Al_Ga–v_Ga(-2) | of Al_Ga–v_Ga(-3). Brackets mark a point that the curve leaves out, as one charge's electrons are changing their state there or before it, and a dash one that wasn't obtained.", "points": ["-1.66 | -4.06 | 2.619 | 6.322", "-1.23 | -3.01 | 1.409 | 4.570", "-0.81 | -1.98 | 0.602 | 3.092", "-0.39 | -0.95 | 0.138 | 1.884", "0.00 | 0.00 | 0.000 | 1.014", "0.25 | 0.61 | 0.058 | 0.585", "0.50 | 1.22 | 0.234 | 0.267", "0.75 | 1.84 | 0.528 | 0.069", "1.00 | 2.45 | 0.932 | 0.000", "1.36 | 3.33 | (1.492) | 0.153", "1.70 | 4.17 | – | 0.618", "2.04 | 5.00 | – | 1.422", "2.38 | 5.83 | – | 2.626"]}, "host_crystal": {"primitive_cell_Å": ["0.0000 3.0398 0.0000", "-1.3888 0.0000 5.6410", "6.1283 -1.5199 0.0022"], "supercell_matrix": [[-2, -2, -1], [-4, 1, 0], [1, -1, -2]], "nearest_image_Å": 12.6, "means_over_directions_in_r²SCAN": {"optical_permittivity": 3.78, "static_permittivity": 11.0, "mean_longitudinal_optical_phonon_meV": 80}, "masses_of_one_band_and_valley_in_HSE06": {"electron": {"density_of_states": 0.27, "harmonic_mean": 0.27}, "hole": {"density_of_states": 3.7, "harmonic_mean": 3.6}}}, "notes_on_the_results": {"notes_with_values_in_HSE06_unless_they_name_another_method": ["In Al_Ga–v_Ga(-2), Al has left its site.", "This Al_Ga–v_Ga(-3) lies 0.23 eV above the lowest that was found at that charge, and so is metastable. The level between the two charges' lowest states is at 2.12 eV from the valence band's edge.", "In Al_Ga–v_Ga(-3), Al has left its site.", "In HSE06, DD-r²SCAN and HISS the charge correction of Al_Ga–v_Ga(-3) is large or fits poorly, so the level is less sure."]}, "run_times": ["HSE06 relaxation and search for lower electronic states in our DFT code, 4 runs (169 atoms): 21 to 55 s each on one H100.", "HSE06 in our DFT code: both charges' relaxations, the points of both curves, and the searches for lower electronic states (169 atoms): 198 s on one H100.", "HSE06 relaxation of the perfect supercell, and band edges in the primitive cell, in our DFT code (170 atoms): 19 s on one H200.", "HSE06 electron–phonon couplings with the band edges in our DFT code (169 atoms): 185 s on one H100.", "DD-r²SCAN in our DFT code: both charges' relaxations, the points of both curves, and the searches for lower electronic states (169 atoms): 275 s on one H100.", "DD-r²SCAN relaxation of the perfect supercell, and band edges in the primitive cell, in our DFT code (170 atoms): 17 s on one H200.", "HISS in our DFT code: both charges' relaxations, the points of both curves, and the searches for lower electronic states (169 atoms): 274 s on one H100.", "HISS relaxation of the perfect supercell, and band edges in the primitive cell, in our DFT code (170 atoms): 51 s on one H200.", "r²SCAN in our DFT code: both charges' relaxations, the points of both curves, and the searches for lower electronic states (169 atoms): 1,096 s on 32 vCPUs (AMD EPYC 9755).", "r²SCAN relaxation of the perfect supercell, and band edges in the primitive cell, in our DFT code (170 atoms): 20 s on 32 vCPUs (AMD EPYC)."]}